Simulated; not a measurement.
{"reaction": "VCl4 + NH3 → VCl3(NH2) + HCl", "what": "Exchange of Cl in vanadium tetrachloride with NH3, in the gas", "ligands": {"NH2": "amido"}, "about": "Each species is calculated as one uncharged molecule in vacuum, in its lowest form found, whatever its form in a real solid, liquid or vapour. Molecules are chosen to fill series, and some have never been made.", "series": ["Exchange of Cl in MCl4 with NH3, in the gas", "Exchange of X in VX4 with NH3, in the gas", "Exchange of Cl in VCl4 with a co-reactant, in the gas"], "method": {"program": "The DFT code, in Gaussian basis sets, with all electrons and scalar relativity (X2C).", "structures": "Shapes, conformers and spins were searched with the learned potential OrbMol-v2. The lowest few of each spin were then relaxed in PBE0-D3(BJ), which also gave the harmonic vibrations. That used x2c-TZVPPall on C and H, and the energies' basis on other atoms.", "energies": "Single points on those structures, each with a search for lower electronic states, in x2c-TZVPPall (quadruple zeta from K on) with added diffuse functions, and with no counterpoise correction. Open shells are unrestricted, and so is a singlet where that lowers it. Each species has the spin that is lowest in ωB97M-V, which is the main method. ωB97M(2) is a double hybrid. Its second-order term can fail badly for a partly filled d shell, above all in the first row.", "CCSD(T)": "On restricted Hartree–Fock orbitals, in x2c-TZVPPall, plus MP2's change on going to x2c-QZVPPall with added diffuse functions. Hf to Hg instead have cc-pwCVTZ-PP and cc-pwCVQZ-PP, with core potentials. The valence is correlated, with any shells just under it, and the rest is frozen. It isn't extrapolated to a complete basis.", "thermal_terms": "An ideal gas at 1 bar, of rigid rotors with PBE0-D3(BJ)'s unscaled harmonic vibrations. The entropy of modes under about 100 cm⁻¹ is damped by Grimme's formula. Only one conformer counts, so entropies and free energies of floppy molecules are rough. All the methods share these terms, and the spin–orbit shift.", "charges_and_bond_orders": "Intrinsic charges and spin populations come from the DFT code's own form of intrinsic atomic orbitals, and bond orders are Wiberg–Mayer indices in similar orbitals.", "spin_orbit_coupling": "Only degenerate radicals' first-order lowering is counted, from their PBE0 orbitals, or for a free atom from the DFT code's built-in PBE atom."}, "check_against_measurements": "This reaction counts as unchecked, as the check had too few cases like it. On 30 measured exchange enthalpies (nearly all the mean, per ligand, of replacing all of a centre's halides, methyls or hydrides with HF or water), ωB97M-V is off by a mean of 5 kJ/mol (11%), and passes the marks that were set beforehand.", "check_of_the_search": "Of 139 random reactions that were searched again, with 2.5 times the effort and other random starts, 0 of 263 species and 2 of 32 saddles came out over 4 kJ/mol lower. The largest fall in a barrier was 41 kJ/mol (13%). The reaction enthalpies moved by a mean of 0.1 kJ/mol (0.04%). That leaves out 1 whose repeat hadn't ended.", "products_less_reactants": {"enthalpy_at_298_K_kJ_per_mol": {"ωB97M-V": 25.7, "PBE0-D3(BJ)": 30.6, "r²SCAN-D4": 35.0, "ωB97M(2)": 31.8, "CCSD(T)": 21.4}, "agreement": "The 5 values agree on its sign. They span 14 kJ/mol, or 53% of ωB97M-V's.", "its_parts_kJ_per_mol": {"ωB97M-V electronic energy": 35.9, "spin–orbit shift": 0.0, "PBE0-D3(BJ) zero-point energy": -10.8, "heating to 298 K": 0.6}, "PBE0-D3(BJ)_entropy_at_298_K_J_per_mol_K": 16, "ωB97M-V_Gibbs_energy_at_1_bar_kJ_per_mol": {"298 K": 21, "500 K": 17, "700 K": 12}, "D3(BJ)_dispersion's_part_of_PBE0's_value_kJ_per_mol": 0.4}, "barrier": {"path": "One step, in the reactant's spin, in which one molecule of the co-reactant binds to the centre, and passes a hydrogen to the leaving ligand's donor atom. No other mechanism was searched, and one may be faster. Any complex of the two reactants isn't calculated here. Where a Lewis acid meets a base such as NH3 or H2O, the barrier from their complex can be higher by 100 kJ/mol or more.", "search": "It's the lowest found in 16 tries with the learned potential OrbMol-v2, refined in PBE0-D3(BJ). It was followed downhill to both sides in PBE0-D3(BJ) too.", "check_against_measurements": "This kind of step is unchecked, as the check had no such case. A check on 9 measured activation energies (of β-hydride elimination from alkyls of B, Al and Ga, and of the decay of SiH4, Si2H6 and GeH4) missed its marks, as only 5 gave a saddle in PBE0. With ωB97M-V added for such saddles, 9 of the same cases give one, and ωB97M-V is off by a mean of 10 kJ/mol (6.3%), and most on Si2H6, whose saddle lies under its products. Its changes between like molecules are 83% off, and too few are clear for a verdict.", "from_the_separate_reactants_to_the_saddle_without_tunnelling": {"enthalpy_at_298_K_kJ_per_mol": {"ωB97M-V": 69.4, "PBE0-D3(BJ)": 57.6, "r²SCAN-D4": 55.5, "ωB97M(2)": 77.2, "CCSD(T)": 70.4}, "agreement": "The 5 values agree on its sign. They span 22 kJ/mol, or 31% of ωB97M-V's.", "its_parts_kJ_per_mol": {"ωB97M-V electronic energy": 81.8, "spin–orbit shift": 0.0, "PBE0-D3(BJ) zero-point energy": -8.4, "heating to 298 K": -4.0}, "PBE0-D3(BJ)_entropy_at_298_K_J_per_mol_K": -137, "ωB97M-V_Gibbs_energy_at_1_bar_kJ_per_mol": {"298 K": 110, "500 K": 139, "700 K": 167}, "D3(BJ)_dispersion's_part_of_PBE0's_value_kJ_per_mol": -10.4}, "saddle_in_PBE0-D3(BJ)": {"imaginary_wavenumber_cm⁻¹": 801, "breaking": [{"bond": "N–H", "length_Å": 1.327, "order": 0.39}, {"bond": "V–Cl", "length_Å": 3.052, "order": 0.17}], "forming": [{"bond": "Cl–H", "length_Å": 1.501, "order": 0.52}, {"bond": "V–N", "length_Å": 1.916, "order": 0.79}], "moving_hydrogen's_intrinsic_charge_e": 0.25, "centre's_intrinsic_charge_e": 1.25, "atoms_Å": "V 0.000 0.000 0.000; Cl 0.907 1.929 -2.184; Cl -0.640 -0.807 1.872; Cl 1.818 -1.004 -0.457; Cl -1.557 -0.458 -1.375; N 0.162 1.844 0.496; H 0.546 2.132 -0.741; H -0.692 2.336 0.733; H 0.887 2.082 1.164"}}, "rates": {"method": "Transition-state theory for this one path, with no tunnelling or recrossing, for a free precursor molecule in 100 Pa of the co-reactant. It's capped where the step or its reverse would outrun the collisions of hard spheres 5 Å across. Where the two bind by over about 90 kJ/mol, most of the precursor can be held as their complex, and reacts more slowly than this. It's the forward rate alone, in the high-pressure limit, so a small molecule at a reactor's pressure can be far slower, and a surface far faster. The rates aren't checked against measurements, and an error of 10 kJ/mol changes one 8-fold at 300 °C. The methods share their entropies, whose error can be tenfold too, and isn't in the spread.", "200 °C": {"log10_of_the_rate_per_s": {"ωB97M-V": -4.9, "PBE0-D3(BJ)": -3.6, "r²SCAN-D4": -3.4, "ωB97M(2)": -5.8, "CCSD(T)": -5.0}, "spread_across_methods_in_powers_of_ten": 2.4, "in_ωB97M-V": {"set_by": "the saddle", "ΔH_kJ_per_mol": 70, "log10_of_the_prefactor_of_exp(−ΔH/RT)_per_s": 2.9}}, "300 °C": {"log10_of_the_rate_per_s": {"ωB97M-V": -3.5, "PBE0-D3(BJ)": -2.4, "r²SCAN-D4": -2.2, "ωB97M(2)": -4.2, "CCSD(T)": -3.6}, "spread_across_methods_in_powers_of_ten": 2.0, "in_ωB97M-V": {"set_by": "the saddle", "ΔH_kJ_per_mol": 71, "log10_of_the_prefactor_of_exp(−ΔH/RT)_per_s": 3.0}}, "400 °C": {"log10_of_the_rate_per_s": {"ωB97M-V": -2.5, "PBE0-D3(BJ)": -1.6, "r²SCAN-D4": -1.4, "ωB97M(2)": -3.1, "CCSD(T)": -2.6}, "spread_across_methods_in_powers_of_ten": 1.7, "in_ωB97M-V": {"set_by": "the saddle", "ΔH_kJ_per_mol": 73, "log10_of_the_prefactor_of_exp(−ΔH/RT)_per_s": 3.1}}}, "species": [{"species": "VCl4", "name": "vanadium tetrachloride", "formula": "Cl4V", "spin": "doublet", "⟨S²⟩_in_ωB97M-V": 0.76, "starts_relaxed": {"by the learned potential": 16, "by DFT, until clearly higher": 5}, "in_PBE0-D3(BJ)": {"bonds_to_the_centre": [{"ligand": "Cl", "count": 4, "distances_Å": {"V–Cl": 2.124}, "bond_order": 1.05, "relaxed_force_constant_N_per_m": 277, "ligand's_intrinsic_charge_e": -0.29}], "angles_degrees": {"Cl–V–Cl": [107, 111]}, "centre's_charge_e": {"intrinsic": 1.17, "Bader": 1.88}, "centre's_intrinsic_spin_population": 1.02, "dipole_moment_D": 0.0, "highest_filled_level_eV": -8.09, "orbital_gap_eV": 3.28, "zero_point_energy_kJ_per_mol": 14.8, "entropy_at_298_K_J_per_mol_K": 364, "strongest_harmonic_infrared_bands_[cm⁻¹,km/mol]": [[122, 6], [490, 292], [524, 110]], "atoms_Å": "V 0.000 0.000 0.000; Cl -0.163 1.701 -1.262; Cl -1.080 0.291 1.806; Cl 2.024 -0.345 0.547; Cl -0.780 -1.647 -1.091"}}, {"species": "NH3", "name": "ammonia", "formula": "H3N", "smiles": "N", "spin": "singlet"}, {"species": "VCl3(NH2)", "name": "amidotrichlorovanadium", "formula": "H2Cl3NV", "spin": "doublet", "⟨S²⟩_in_ωB97M-V": 0.768, "starts_relaxed": {"by the learned potential": 24, "by DFT, until clearly higher": 5}, "in_PBE0-D3(BJ)": {"bonds_to_the_centre": [{"ligand": "Cl", "count": 3, "distances_Å": {"V–Cl": 2.151}, "bond_order": 0.93, "relaxed_force_constant_N_per_m": 254, "ligand's_intrinsic_charge_e": -0.37}, {"ligand": "NH2", "count": 1, "distances_Å": {"V–N": 1.788}, "bond_order": 1.27, "relaxed_force_constant_N_per_m": 418, "ligand's_intrinsic_charge_e": -0.14}], "angles_degrees": {"Cl–V–Cl": [110, 113], "Cl–V–N": [106, 107]}, "centre's_charge_e": {"intrinsic": 1.22, "Bader": 1.92}, "centre's_intrinsic_spin_population": 1.09, "dipole_moment_D": 3.06, "highest_filled_level_eV": -7.7, "orbital_gap_eV": 3.8, "zero_point_energy_kJ_per_mol": 76.7, "entropy_at_298_K_J_per_mol_K": 386, "strongest_harmonic_infrared_bands_[cm⁻¹,km/mol]": [[476, 124], [537, 267], [625, 58], [770, 77], [3542, 100]], "atoms_Å": "V 0.000 0.000 0.000; Cl -0.341 -1.813 -1.107; Cl -1.781 1.173 0.244; Cl 0.938 -0.340 1.900; N 1.136 1.002 -0.950; H 0.847 1.652 -1.669; H 2.143 0.936 -0.876"}}, {"species": "HCl", "name": "hydrogen chloride", "formula": "HCl", "smiles": "Cl", "spin": "singlet"}], "run_times": ["search over shapes, conformers and spins, with the learned potential OrbMol-v2, 4 runs (2 to 7 atoms): 9 to 25 s each on 4 vCPUs (AMD EPYC).", "PBE0-D3(BJ) relaxations and vibrations, in the DFT code, 4 runs (2 to 7 atoms): 4 to 1,490 s each on 4 vCPUs (AMD EPYC).", "single points in four functionals, with PBE0's charges and bond orders, in the DFT code, 5 runs (2 to 9 atoms): 8 to 222 s each on 4 vCPUs (AMD EPYC).", "CCSD(T) in a triple-zeta basis, and MP2 in a quadruple-zeta one, in the DFT code, 2 runs (5 to 7 atoms): 683 to 692 s each on 8 vCPUs (AMD EPYC).", "CCSD(T) in a triple-zeta basis, and MP2 in a quadruple-zeta one, in the DFT code, 2 runs (2 to 4 atoms): 3 s each on 4 vCPUs (AMD EPYC).", "search for the saddle point, with the learned potential OrbMol-v2 (9 atoms): 94 s on 4 vCPUs (AMD EPYC).", "PBE0-D3(BJ) saddle search and vibrations, in the DFT code (9 atoms): 1,679 s on 4 vCPUs (AMD EPYC).", "CCSD(T) in a triple-zeta basis, and MP2 in a quadruple-zeta one, in the DFT code (9 atoms): 972 s on 16 vCPUs (Intel Xeon)."]}